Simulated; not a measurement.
{"formula": "La4Ga2Sn5", "space_group": "P2/m", "property": "Bader charges", "method": {"name": "r²SCAN, with Bader's analysis of the density", "program": "our DFT code", "known_error": "In our tests on over 100 crystals, our DFT code's and VASP's mean charges of an element differed by 0.01 e in the median, and by about 0.3 e at most, in perchlorates, where our DFT code's match a calculation with all the electrons."}, "notes": ["Sites are numbered by element in the order of the structure's list, and are given only where an element's atoms differ by 0.05 e or more.", "A Bader charge is not an oxidation state: in a salt it's usually smaller, and in an alloy it also counts how the atoms share the space.", "Our own script averages the atoms' charges, and gives any maximum of the density on a bond between two like atoms of a non-metal or metalloid to those atoms.", "Electrons between the atoms, as in an electride, count as an atom's unless the density has a maximum there.", "The values leave out spin–orbit coupling."], "values": {"mean_charges_e": {"La": 1.4, "Ga": -0.78, "Sn": -0.81}, "charges_of_unlike_sites_e": {"Sn1": -0.58, "Sn2": -0.84, "Sn3": -0.89}, "mean_basin_volumes_Å3": {"La": 25.1, "Ga": 24.4, "Sn": 33.0}}, "structure": {"cell": {"a": 7.62, "b": 4.627, "c": 8.91, "beta": 90.34}, "sites": [["La", "2m", 0.2567, 0, 0.6093], ["La", "2m", 0.2751, 0, 0.1355], ["Ga", "2n", 0.417, 0.5, 0.3797], ["Sn", "1b", 0, 0.5, 0], ["Sn", "2n", 0.0628, 0.5, 0.3453], ["Sn", "2n", 0.3811, 0.5, 0.8698]], "relaxed_in": "r²SCAN", "starting_structure": "a calculated one from the Alexandria database"}, "ground_state": {"method": "r²SCAN", "program": "our DFT code", "energy_above_hull_meV_per_atom": 10, "magnetic_order": "none"}, "run_times": {"this_property": ["Our DFT code, r²SCAN single point with Bader charges (11 atoms, 280 k-points): 21 s on 16 vCPUs (AMD EPYC)."]}}